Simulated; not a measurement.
{"formula": "Pb2O(CO3)", "space_group": "P2_12_12_1", "property": "relaxed structure and formation energy", "method": {"name": "r²SCAN", "program": "dft", "known_error": "On oxides and halides in our tests, it missed measured formation enthalpies by 0.07 eV per atom and volumes by 1% on average. Its competing phases and elements may have used any of our builds. Put on one zero, their energies agreed within 0.13 meV per atom in nine of ten, but about one magnetic run in fifty ended in another state."}, "notes": ["The values with spin–orbit coupling rest on a further run, with no atom moved. All the others leave it out. In our tests on four compounds of Pb, formation energies lay 0.12 eV per atom below measured enthalpies on average without the coupling, and 0.03 below with it.", "The hull is built from a list of measured and predicted phases of these elements, in the same method. Most of those were relaxed by a learned potential and then loosely by DFT, which in a few left the potential's cell as it was.", "Without spin–orbit coupling, which lowers free atoms of Tl, Pb, Bi and Po, the cohesive energy is too high.", "A label such as Pb1 counts that element's sites, in the structure's order.", "The formation energy is relative to fcc Pb, graphite and O₂ molecules.", "Our list of phases has no other structure of this formula, so none was compared.", "The gap in r²SCAN is typically 20 to 30% too narrow, by our tests.", "With spin–orbit coupling a gap in r²SCAN is usually too narrow, so it needn't be nearer the real one than the gap without."], "values": {"formation_energy_eV_per_atom": -1.441, "energy_above_hull_meV_per_atom": 0, "cohesive_energy_eV_per_atom": 4.96, "band_gap_eV": 3.88, "gap_is_direct": false, "least_direct_gap_eV": 3.93, "density_g_per_cm3": 7.23, "volume_Å3_per_atom": 16.09, "magnetic_order": "none", "formation_energy_with_spin_orbit_eV_per_atom": -1.361, "band_gap_with_spin_orbit_eV": 3.56, "least_direct_gap_with_spin_orbit_eV": 3.61, "dimensions_of_bonding": 3, "is_polar": false, "nearest_neighbours_Å": {"C–O": 1.28, "Pb–O": 2.18}, "neighbours": {"Pb1": "7 O (1 at 2.18 and 6 at 2.59 to 2.83 Å)", "Pb2": "6 O (4 at 2.23 to 2.59 and 2 at 3.02 to 3.04 Å) [1 more O at 3.18 Å]", "C": "3 O (1 at 1.28, 1 at 1.29 and 1 at 1.30 Å)", "O1 and O4": "1 C at 1.29 to 1.30 Å and 3 Pb at 2.59 to 2.83 Å", "O2": "3 Pb (1 at 2.18, 1 at 2.23 and 1 at 2.33 Å)", "O3": "1 C at 1.28 Å and 4 Pb at 2.59 to 3.04 Å"}, "shortest_distances_of_other_pairs_Å": {"Pb–C": 2.99, "Pb–Pb": 3.61}, "lowest_mixture_of_other_formulas": [{"formula": "Pb3O2(CO3)", "space_group": "Pnma", "share_of_atoms": 0.643, "formation_energy_eV_per_atom": -1.386}, {"formula": "PbCO3", "space_group": "Pnma", "share_of_atoms": 0.357, "formation_energy_eV_per_atom": -1.494, "structure_is_from": "the Materials Project"}], "energy_above_that_mixture_meV_per_atom": -17}, "measured": ["Measured at an unlisted temperature: a = 5.146 Å, b = 9.014 Å and c = 9.315 Å (Krivovichev and Burns, Mineralogical Magazine, 2000; COD 9011811). The relaxed volume is 4.3% larger. In the measured cell, the relaxed fractional coordinates put every atom within 0.21 Å of its measured place.", "Measured: formation enthalpy -1.363 eV/atom (298 K).", "Measured: formation enthalpy -920.5 kJ/mol (298 K).", "Measured: formation enthalpy -219.5 kcal/mol (298 K).", "Measured: volume 15.43 Å³/atom (diffraction)."], "structure": {"cell": {"a": 5.154, "b": 9.412, "c": 9.29}, "sites": [["Pb", "4a", 0.0116, 0.0479, 0.0745], ["Pb", "4a", 0.0454, 0.2393, 0.6536], ["C", "4a", 0.0093, 0.5037, 0.1069], ["O", "4a", 0.0159, 0.4933, 0.9676], ["O", "4a", 0.0429, 0.8172, 0.0683], ["O", "4a", 0.2072, 0.9997, 0.3264], ["O", "4a", 0.2237, 0.517, 0.1768]], "relaxed_in": "r²SCAN", "before_relaxation": {"source": "a measured one from the Crystallography Open Database", "space_group": "P2_12_12_1", "cell": {"a": 5.146, "b": 9.014, "c": 9.315}, "sites": [["Pb", "4a", 0.0101, 0.0556, 0.0842], ["Pb", "4a", 0.0327, 0.2439, 0.6534], ["C", "4a", 0.009, 0.492, 0.102], ["O", "4a", 0.016, 0.48, 0.955], ["O", "4a", 0.043, 0.821, 0.072], ["O", "4a", 0.214, 0.985, 0.338], ["O", "4a", 0.222, 0.498, 0.164]]}}, "notes_on_the_results": {"notes": ["DFT reaches this structure both by itself and after a learned potential has taken the relaxation's first steps. No distortion of lower symmetry was looked for, except any that an order of spins or orbitals brings, so the crystal may be unstable against one.", "Through its 7 O, Pb1 shares faces with 2 Pb, edges with 3 C, and corners with 10 Pb. Through its 6 O, Pb2 shares faces with 2 Pb, and corners with 8 Pb (Pb–O–Pb 96 to 115°) and 4 C. Through its 3 O, C shares edges with 3 Pb, and corners with 4 Pb.", "No moments survive from a start with parallel spins.", "The band gap is indirect, from Γ to a point near k = (0, 0.37, 0). At their nearest, the two edges' k-points lie 0.25 Å⁻¹ apart. The least direct gap lies at a point near k = (0, 0.33, 0). Here k is in the reciprocal axes of the conventional cell."]}, "run_times": {"relaxation_and_ground_state": ["r²SCAN single point, 3 runs (28 atoms): from 15 s (16 k-points) to 45 s (24 k-points, spin-polarised) on 4 vCPUs (AMD EPYC), summing to 1.7 min.", "r²SCAN relaxation, 4 runs (28 atoms): from 13 s (16 k-points, 8 steps) to 30 s (24 k-points, 8 steps) on 16 vCPUs (AMD EPYC), summing to 76 s.", "r²SCAN single point with band energies, 2 runs (28 atoms, 24 k-points): 20 s (bands at 36 k-points) and 28 s (bands at 54 k-points) on 16 vCPUs (AMD EPYC).", "r²SCAN single point with band energies (28 atoms, 24 k-points, bands at 8 k-points): 27 s on 4 vCPUs (AMD EPYC).", "r²SCAN+SOC single point with band energies, 2 runs (28 atoms, 16 k-points): 36 s (bands at 16 k-points) and 52 s (with a search for the band edges over many further k-points) on 16 vCPUs (AMD EPYC).", "Together these used 65 vCPU-minutes."]}}